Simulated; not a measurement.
{"formula": "Sc3MgIn", "space_group": "Cmcm", "property": "barrier to an atom's migration", "of": {"atom": "Sc", "mechanism": "vacancy", "path": "the easiest"}, "method": {"name": "r²SCAN in a supercell, on paths from nudged elastic bands in the learned potential PET-OMat", "program": "The DFT code, with UPET 0.3.1 and ASE 3.30 for the paths", "known_error": "For vacancies in eight pure metals in our tests, plain r²SCAN missed measured barriers by 0.12 eV on average."}, "notes": ["The barrier is the least energy, above the lowest form of one isolated vacancy, at which the hops that were found join into an endless path. The energy to make the vacancy, its binding to other defects, and zero-point motion are left out.", "The supercell has 90 atoms and repeats every 12.2 Å, with the crystal's lattice held. The vacancy is neutral, since the crystal is a metal.", "The potential's own figures come from structures that the learned potential PET-OMat relaxed and DFT didn't. The potential was trained on PBE.", "Within one search, any second potential only recalculates the energies, with no atom moved, and its figures aren't given here.", "An element's sites are numbered in the order in which the structure lists them.", "The search follows a limited number of forms and hops, and can miss a lower path.", "Fixed settings of the search for hops, unless a run says otherwise: BFGS relaxes the defect's forms to 0.015 eV/Å or for 150 steps, whichever comes first. Each hop is first relaxed halfway along, in up to 5 of the roomiest ways past the atoms in between. Only hops that may bear on a barrier, and a few more, get a band, by one of those ways. Another way gets one only if its middle lies below that band's top, so a lower way can be missed. A band starts with 5 to 9 images between its ends, and has springs of 1 eV/Å² and the improved tangent. FIRE moves it to 0.3 eV/Å or for 25 steps, and then, with its top image climbing and looser limits for the others, to 0.04 eV/Å or for 80 steps. A band that passes a resting place is split there. A top image that hasn't settled is then moved on its own, by BFGS. A hop is given up if its ends relax to other places, if over 0.12 eV/Å is left on its top image, or if an atom jumps over 2.2 Å between images. In a larger cell BFGS relaxes each form and saddle to 0.01 eV/Å or for 110 steps, with a saddle kept from moving along its unstable mode, or along its band if none is found. It counts as lost there if its fastest atom's distance to one of its 4 nearest neighbours changes by over 0.3 Å. Any band still running 120 minutes into the search is stopped, and so is any relaxation at 180 minutes.", "Fixed settings of the denser bands in PET-OMat: up to 12 hops that still have no saddle, and may decide the easiest path or the barrier that was asked for, get such bands from two starts, and keep the lower. Those have 7 to 35 images between their ends, whatever number the run has set, and springs of 5 eV/Å². FIRE moves them whole for up to 250 steps, and only then do their top images climb, by BFGS. They are given up 220 minutes into the search, and in this potential the search's other two limits on time are 180 minutes longer than usual.", "Fixed settings of DFT's correction of a hop: it takes up to 10 quasi-Newton steps, which start from the potential's force constants and move no atom over 0.2 Å. They end once the next is predicted to change the energy by under 0.02 eV, or 0.06 after the last that is allowed, and that change is added. A saddle whose first forces reach 0.15 eV/Å (rms) is also tested by a step off it, if any step is left.", "The remaining notes are on the crystal's structure and ground state.", "r²SCAN can give a metal moments that are too large, or that the real one lacks, and can choose the wrong order."], "caution": "Some of these results are doubtful; see the notes after them.", "structure": {"cell": {"a": 4.846, "b": 19.636, "c": 4.846}, "sites": [["Sc", "4c", 0, 0.0532, 0.25], ["Sc", "4c", 0, 0.2498, 0.25], ["Sc", "4c", 0, 0.4454, 0.25], ["Mg", "4c", 0, 0.8484, 0.25], ["In", "4c", 0, 0.6539, 0.25]], "relaxed_in": "r²SCAN", "starting_structure": "a calculated one from the Alexandria database"}, "values": {"barrier_eV": 0.99, "path_crosses_the_crystal": "along c", "hops_calculated_in_DFT": [{"between": "Sc3 and Sc3", "length_Å": 3.24, "direction": "in the bc plane", "saddle_above_the_lowest_form_eV": 0.99}, {"between": "Sc1 and Sc3", "length_Å": 3.22, "direction": "in the ab plane", "saddle_above_the_lowest_form_eV": 1.16}], "energy_above_the_lowest_form_eV": {"Sc2": 0.0, "Sc1": 0.09}, "neighbours_of_the_moving_atom": {"at_the_limiting_saddle": "4 Sc at 3.10 Å and 2 In at 3.20 Å", "nearest_other_atom_there": "Mg at 3.54 Å", "nearest_Sc_there_had_they_not_moved": "2.90 Å", "nearest_Sc_when_it_is_on_its_lattice_site": "8 at 3.22 to 3.43 Å"}, "by_the_learned_potential_alone": {"barrier_without_size_correction_eV": null, "energies_along_the_limiting_hop_without_size_correction_eV": [0.42, 0.57, 0.78, 0.85, 0.76, 0.55, 0.42], "limiting_hop_bows_by_Å": 0.0}}, "ground_state": {"method": "r²SCAN", "program": "dft", "energy_above_hull_meV_per_atom": 19, "magnetic_order": "ferrimagnetic", "kind_of_order_is_decided_in_this_method": false}, "notes_on_the_results": {"notes": ["As the potential relaxes it in this supercell, without DFT, the vacancy is lowest at Sc2. It is 0.14 eV higher at Sc1 (1 atom of Mg has moved 3.0 Å) and 0.42 eV higher at Sc3.", "The search found no way from Sc2 onto the endless path that is as low as the path itself, whose forms lie about 0.4 eV or more above that one. That difference is part of the barrier, which therefore suits vacancies that have had time to settle among their forms. One that is already on the path moves more easily. Only hops between Sc's own sites were tried, though in an alloy a path through another element's may be lower.", "The barrier isn't corrected for the strain between the defect and its periodic copies, which is often worth 0.1 eV. The potential's correction, from a cell of 270 atoms (19.0 Å), wasn't applied, since its energies shift there against each other by up to 0.21 eV, which is more than strain would explain, so the cell's size may matter more than usual. With the larger cell's energies, the potential's own barrier would go from 0.85 to 0.65 eV. No elastic band was run there, and its forms and saddles were only relaxed again, so one of them may have turned into another.", "The supercell's net moment is 15.2 μB with the vacancy at rest, and 14.0 at the saddle, where the moving Sc has 0.5. Each was started from one pattern of spins, and other states of the spins or orbitals, which weren't searched, could shift the barrier. Hops that differ only in the spins of their two sites count as one, so another of them may be lower.", "On the potential's vacancy and saddle, r²SCAN found forces of 0.06 eV/Å (rms). Relaxing them in r²SCAN moved atoms by up to 0.10 Å. That took 1 step for the vacancy and 1 step for the saddle.", "Of 15 candidate hops, the potential has a finished band for 7. With no correction for the cell's size, it has the limiting hop's top at 0.85 eV. The lowest hops that this calculation left to the potential are one from Sc1 to Sc1, of 3.20 Å in the bc plane, with its top at 1.35 eV; one from Sc2 to Sc2, of 3.43 Å along ⟨101⟩, at 1.41 eV; one from Sc1 to Sc3, of 3.43 Å along ⟨101⟩, at 1.82 eV. Those with no finished band include one from Sc3 to Sc3, of 4.85 Å along c, whose roughly relaxed middle lies at 3.59 eV.", "No barrier is given for all three directions, since the lowest path that was found between Sc's own sites needs a hop of 3.84 Å, while In's lie 3.07 Å from them, so that a cycle of jumps through those, which isn't tried, may be lower.", "The potential's own barrier has no value, since the top of a hop that may decide the barrier changes from 0.85 to 0.65 eV between supercells of 90 and 270 atoms. Taken as they stand, its energies give 0.85 eV in this supercell. PET-OMat takes no spins as input, and learned mostly from parallel ones.", "The remaining notes are on the crystal's structure and ground state.", "The magnetic order is undecided, since the lowest states are too close to rank with confidence."]}, "run_times": {"this_property": ["The learned potential PET-OMat, relaxations and nudged elastic bands for a vacancy's hops, then single points of the smaller cell in MACE-MPA-0 (89 atoms, at least 7 paths, minima and saddles relaxed again with 269 atoms): 1.9 min on 16 vCPUs (Intel Xeon).", "The learned potential PET-OMat, finite-difference Hessian to precondition DFT's steps, 4 runs (89 atoms): 61 to 87 s each on 4 vCPUs, summing to 5.0 min.", "r²SCAN single point, 8 runs (89 atoms, 32 k-points, spin-polarised): 3.2 to 17 min each on 16 vCPUs, summing to 55 min.", "Together these used 16 vCPU-hours."]}}